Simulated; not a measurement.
{"formula": "Bi4Ti3O12", "space_group": "Aea2", "property": "a calculation that gave no result", "of": {"calculation": "a search for hops in a learned potential", "settings": {"ion": "Bi", "by": "vacancy"}}, "method": {"name": "a search for hops in a learned potential, for the crystal as relaxed in r²SCAN", "program": "UPET 0.3.1, and the DFT code"}, "notes": ["The remaining notes are on the crystal's structure and ground state.", "With spin–orbit coupling a gap in r²SCAN is usually too narrow, so it needn't be nearer the real one than the gap without."], "caution": "The crystal's structure or ground state is in some doubt; see the notes after the results.", "structure": {"cell": {"a": 5.424, "b": 33.015, "c": 5.476}, "sites": [["Bi", "8b", 0.0005, 0.0662, 0], ["Bi", "8b", 0.0231, 0.2114, 0.0206], ["Ti", "4a", 0, 0, 0.4551], ["Ti", "8b", 0.0019, 0.3723, 0.9496], ["O", "8b", 0.0579, 0.1801, 0.4411], ["O", "8b", 0.0703, 0.4416, 0.9041], ["O", "8b", 0.2059, 0.3766, 0.6389], ["O", "8b", 0.2272, 0.11, 0.701], ["O", "8b", 0.2393, 0.2501, 0.7439], ["O", "8b", 0.2453, 0.0092, 0.1688]], "relaxed_in": "r²SCAN", "starting_structure": "a calculated one from the Materials Project"}, "ground_state": {"method": "r²SCAN", "program": "dft", "energy_above_hull_meV_per_atom": 0, "magnetic_order": "none"}, "notes_on_the_results": {"notes": ["No barrier is given for Bi by vacancies, since the search in the learned potential failed to reach the saddle of a hop that may decide the barrier, and a second search, in PET-OMat, gave no sound path either. So DFT had no sound path to calculate. The search ran in the learned potential PET-MAD, in a supercell of 76 atoms that repeats every 7.7 Å, with the crystal's lattice held. The vacancy and its saddles were then relaxed again in a cell of 304 atoms (15.4 Å), whose energies are given. The potential has no notion of charge. In PET-MAD the perfect supercell is slightly unstable: relaxed from small random shifts, its atoms end up to 0.30 Å from their sites, and its energy falls by 0.7 meV per atom, or 0.05 eV in all. The hops are those of the distorted supercell, with one of each kind standing for the rest. The vacancy is lowest at Bi1. It is 0.66 eV higher at Bi2. Energies are counted from the vacancy's lowest form. The vacancy's lowest hops are one from Bi1 to Bi1, of 3.86 Å along ⟨101⟩, with its saddle at 2.87 eV; one from Bi2 to Bi2, of 3.68 Å along ⟨101⟩, at 3.06 eV; one from Bi1 to Bi1, of 3.85 Å along ⟨101⟩, at 3.19 eV; one from Bi2 to Bi2, of 4.03 Å along ⟨101⟩, at 3.20 eV; one from Bi2 to Bi2, of 3.72 Å in the ab plane, at 3.26 eV. Of 8 candidate hops, 6 were followed to a saddle. As the potential relaxes them, without DFT, the hops that it followed to a saddle cross the crystal along c at 2.87 eV, which is at best an upper limit. That figure doesn't count as a value. Halfway along, and roughly relaxed by the potential in the smaller cell, one hop whose saddle wasn't reached lies at 2.06 eV. The search broke down there, so that is no result. Every barrier, place, length and energy here, but the perfect crystal's, comes from structures that the learned potential relaxed and DFT didn't. Fixed settings of the search for hops, unless a run says otherwise: BFGS relaxes the defect's forms to 0.015 eV/Å or for 150 steps, whichever comes first. A band starts with 5 to 9 images between its ends, and has springs of 1 eV/Å² and the improved tangent. FIRE moves it to 0.3 eV/Å or for 25 steps, and then, with its top image climbing and looser limits for the others, to 0.04 eV/Å or for 80 steps. A band that passes a resting place is split there. A top image that hasn't settled is then moved on its own, by BFGS. A hop is given up if its ends relax to other places, if over 0.12 eV/Å is left on its top image, or if an atom jumps over 2.2 Å between images. In a larger cell BFGS relaxes each form and saddle to 0.01 eV/Å or for 110 steps, with a saddle kept from moving along its band. Any band still running 120 minutes into the search is stopped, and so is any relaxation at 180 minutes. Within one search, any second potential only recalculates the energies, with no atom moved, and its figures aren't given here.", "The remaining notes are on the crystal's structure and ground state.", "The ground state's band edges weren't searched for again with spin–orbit coupling, so its gap with that may be too wide.", "Without spin–orbit coupling, a wide gap in r²SCAN of an oxide of Bi is typically within about 10% of the measured edge of absorption."]}, "run_times": {"this_calculation": ["The learned potential PET-MAD, relaxations and nudged elastic bands for a vacancy's hops (75 atoms, at least 6 paths, minima and saddles relaxed again with 303 atoms): 41 min on 16 vCPUs (AMD EPYC).", "The learned potential PET-OMat, relaxations and nudged elastic bands for a vacancy's hops (75 atoms, at least 6 paths, minima and saddles relaxed again with 303 atoms): 9.1 min on 16 vCPUs (AMD EPYC).", "Together these used 13 vCPU-hours."]}}